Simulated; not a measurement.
{"formula": "Fe3CrV2(PO4)6", "space_group": "P1", "property": "Bader charges", "method": {"name": "r²SCAN+U (U = 2.5 eV on Fe, 1 eV on Cr and 1 eV on V), with Bader's analysis of the density", "program": "our DFT code", "known_error": "In our tests on over 100 crystals, our DFT code's and VASP's mean charges of an element differed by 0.01 e in the median, and by about 0.3 e at most, in perchlorates, where our DFT code's match a calculation with all the electrons."}, "notes": ["A Bader charge is not an oxidation state: in a salt it's usually smaller, and in an alloy it also counts how the atoms share the space.", "Our own script averages the atoms' charges, and gives any maximum of the density on a bond between two like atoms of a non-metal or metalloid to those atoms.", "The remaining notes are on the crystal's structure and ground state.", "In our tests on oxides, the gap in r²SCAN with a U missed measured ones by 0.5 eV on average, and was about as often too wide as too narrow.", "r²SCAN+U can choose the wrong magnetic order, or give one to a crystal that really has none.", "With a U, an order of the d orbitals can distort a crystal far more than it really does."], "caution": "The crystal's structure or ground state is in some doubt; see the notes after the results.", "values": {"mean_charges_e": {"Fe": 2.04, "Cr": 2.0, "V": 2.07, "P": 3.9, "O": -1.49}, "mean_basin_volumes_Å3": {"Fe": 7.5, "Cr": 7.6, "V": 9.0, "P": 2.8, "O": 14.8}}, "structure": {"cell": {"a": 8.299, "b": 8.301, "c": 8.377, "alpha": 61.71, "beta": 61.73, "gamma": 62.06}, "sites": [["Fe", "1a", 0, 0, 0], ["Fe", "1a", 0.2102, 0.2098, 0.2035], ["Fe", "1a", 0.5009, 0.5003, 0.5001], ["Cr", "1a", 0.714, 0.7139, 0.7094], ["V", "1a", 0.3549, 0.354, 0.352], ["V", "1a", 0.8572, 0.8558, 0.852], ["P", "1a", 0.1051, 0.8047, 0.3988], ["P", "1a", 0.309, 0.6043, 0.8978], ["P", "1a", 0.4044, 0.1043, 0.8037], ["P", "1a", 0.6056, 0.9025, 0.3084], ["P", "1a", 0.8066, 0.4024, 0.1011], ["P", "1a", 0.9011, 0.3105, 0.6017], ["O", "1a", 0.0316, 0.8473, 0.2448], ["O", "1a", 0.1037, 0.7599, 0.9115], ["O", "1a", 0.1064, 0.2944, 0.4481], ["O", "1a", 0.1775, 0.9617, 0.3569], ["O", "1a", 0.249, 0.0286, 0.8486], ["O", "1a", 0.2598, 0.6012, 0.4132], ["O", "1a", 0.2912, 0.4508, 0.1009], ["O", "1a", 0.3479, 0.5302, 0.7453], ["O", "1a", 0.3653, 0.1737, 0.9596], ["O", "1a", 0.4186, 0.2589, 0.6026], ["O", "1a", 0.4514, 0.1081, 0.2906], ["O", "1a", 0.4652, 0.6778, 0.8539], ["O", "1a", 0.5285, 0.749, 0.3499], ["O", "1a", 0.6036, 0.4153, 0.2559], ["O", "1a", 0.6099, 0.9493, 0.7874], ["O", "1a", 0.6756, 0.8608, 0.4644], ["O", "1a", 0.7496, 0.3498, 0.5251], ["O", "1a", 0.7604, 0.9163, 0.1058], ["O", "1a", 0.7921, 0.6075, 0.9456], ["O", "1a", 0.8505, 0.2488, 0.0257], ["O", "1a", 0.8569, 0.4662, 0.674], ["O", "1a", 0.9134, 0.1059, 0.7575], ["O", "1a", 0.9507, 0.7888, 0.602], ["O", "1a", 0.9623, 0.362, 0.1725]], "relaxed_in": "r²SCAN+U (U = 2.5 eV on Fe, 1 eV on Cr and 1 eV on V)", "starting_structure": "a calculated one from the Materials Project"}, "ground_state": {"method": "r²SCAN+U", "program": "our DFT code", "energy_above_hull_meV_per_atom": 39, "magnetic_order": "ferrimagnetic"}, "notes_on_the_results": {"notes": ["The remaining notes are on the crystal's structure and ground state.", "The crystal's structure is within 0.1 Å of space group R3.", "The crystal's relaxation began in space group R3 with 36 atoms in the primitive cell, and didn't keep that symmetry."]}, "run_times": {"this_property": ["Our DFT code, r²SCAN+U single point with Bader charges (36 atoms, 5×5×5 k-mesh, spin-polarised): 4.3 min on 16 vCPUs (AMD EPYC)."]}}